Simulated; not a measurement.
{"formula": "La7SbBr12", "space_group": "R-3", "property": "plasma frequency and Fermi velocity", "method": {"name": "r²SCAN+rVV10", "program": "The DFT code and BoltzTraP2 26.3.1", "known_error": "In our tests on 28 metals, its plasma frequencies missed the measured ones by 13% in the median and were mostly too high, most of all in the magnets Fe and FeSn, at 1.7 and 2.6 times the measured."}, "notes": ["BoltzTraP2 interpolated the bands from 3290 irreducible k-points. The sums over the Fermi surface are at 300 K, without spin–orbit coupling. The plasma frequency is Drude's, unscreened. All electrons are taken to have one mean free path λ, which isn't calculated. Correlations that make electrons heavier are left out."], "values": {"plasma_frequency_eV": 1.03, "rms_fermi_velocity_1e5_m_per_s": 1.93, "resistivity_times_mean_free_path_1e-16_ohm_m2": 97.9, "lowest_plasma_frequency_eV": 0.69, "highest_plasma_frequency_eV": 1.49, "resistivity_times_mean_free_path_along_best_axis_1e-16_ohm_m2": 51.7, "resistivity_times_mean_free_path_along_worst_axis_1e-16_ohm_m2": 177}, "structure": {"cell": {"a": 15.576, "c": 10.049}, "sites": [["La", "3a", 0, 0, 0], ["La", "18f", 0.0504, 0.1752, 0.3249], ["Sb", "3b", 0, 0, 0.5], ["Br", "18f", 0.0288, 0.5938, 0.1673], ["Br", "18f", 0.0536, 0.1894, 0.8489]], "relaxed_in": "r²SCAN+rVV10", "starting_structure": "a calculated one from the Alexandria database"}, "ground_state": {"method": "r²SCAN+rVV10", "program": "dft", "energy_above_hull_meV_per_atom": 70, "magnetic_order": "none"}, "notes_on_the_results": {"notes": ["The plasma frequency is 0.69 eV in the ab plane and 1.49 along c, with a root mean square of 1.03. On their own k-mesh, these sums have 0.38 states per eV and atom at the Fermi level.", "The resistivity times λ is 177 × 10⁻¹⁶ Ω m² in the ab plane and 51.7 along c, with a harmonic mean of 97.9."]}, "run_times": {"this_property": ["r²SCAN+rVV10 single point with band energies, 12 runs (20 atoms, 4×4×4 k-mesh): from 24 s (bands at 60 k-points) to 7.0 min (bands at 1,645 k-points) on 16 vCPUs, summing to 31 min.", "BoltzTraP2, band interpolation and Boltzmann transport, 5 runs (20 atoms, 6 bands): from 2 s (23 irreducible k-points) to 9 s (1,150 irreducible k-points) on 4 vCPUs (AMD EPYC), summing to 19 s.", "BoltzTraP2, band interpolation and Boltzmann transport (20 atoms, 6 bands, 3,290 irreducible k-points): 25 s on 32 vCPUs (AMD EPYC).", "Together these used 8.5 vCPU-hours."]}}